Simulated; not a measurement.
{"formula": "MoO3", "space_group": "R3c", "property": "point defect", "of": {"defect": "O vacancy"}, "method": {"name": "r²SCAN supercell at one k-point, searched from several starting structures in PBEsol, corrected for its size, and set against HSE06's band edges", "program": "VASP 6.6.1, with our DFT code for the band edges and the permittivity, and pydefect 0.10.1 for the correction", "known_error": "Seven anion vacancies' levels were 0.6 eV from measured ones on average; formation energies were 0.5 eV off for Schottky and Frenkel pairs, nearly all in halides, and a like calculation of neutral oxygen vacancies was 0.8 eV off."}, "notes": ["Charges from +2 to 0 were calculated, in a supercell of 64 atoms whose images lie 10.5 Å apart. There, at one mean-value k-point, away from Γ, VASP relaxed nine defect structures with PBEsol, and then, with r²SCAN, the best at each charge that the defect held. A relaxation stops, often at its first step in the second functional, once it is predicted to gain under 4 meV more in the first or 8 meV in the second, and that gain is counted. One that runs out of steps may have up to 50 meV left. The size correction (after Kumagai and Oba) uses a static permittivity of 11 to 25 by axis. Of three sites it is on the one that is lowest at a charge of +2, by 0.01 and 0.02 eV in PBEsol. Its other charges were started only there, and on another site its levels may differ.", "The remaining notes are on the crystal's structure and ground state.", "The gap in r²SCAN is typically 20 to 30% too narrow, by our tests."], "caution": "Some of these results are doubtful; see the notes after them.", "values": {"stable_charges": null, "transition_levels": null, "formation_energy_with_fermi_level_at_valence_band_top_eV": null, "formation_energy_with_fermi_level_in_mid_gap_eV": null}, "structure": {"cell": {"a": 5.266, "c": 13.459}, "sites": [["Mo", "6a", 0, 0, 0], ["O", "18b", 0.0002, 0.4286, 0.2747]], "relaxed_in": "r²SCAN", "starting_structure": "a calculated one from the Alexandria database"}, "ground_state": {"method": "r²SCAN", "program": "our DFT code", "energy_above_hull_meV_per_atom": 14, "magnetic_order": "none"}, "notes_on_the_results": {"notes": ["The band edges are HSE06's, by our DFT code, 3.7 eV apart. Aligned by the mean electrostatic potential, HSE06's valence-band top lies 0.65 eV below r²SCAN's, and its conduction-band bottom 0.29 eV above r²SCAN's, whose gap is 2.75 eV with the supercell's settings. Unless it is said below, a deep level stays put while those edges move, so its depth changes by that edge's shift.", "The defect's levels aren't settled, since the perfect crystal itself gains by the distortion that the defect sets off.", "What follows is what came out all the same, and none of it is settled. Started from the distortion around one of the defect's states, the perfect supercell falls by 0.16 eV in PBEsol, and each state's energy may hold a gain of that kind. As the Fermi level rises through the gap, the defect's charge goes from +2 to +1, then 0. (+2/+1) lies 2.63 eV above the valence-band top and 1.06 eV below the conduction-band bottom. (+1/0) lies 2.74 eV above the valence-band top and 0.95 eV below the conduction-band bottom.", "At a charge of +2, its 2 nearest Mo (at first 1.75 to 2.14 Å away) move by 0.1 to 0.5 Å outwards. At a charge of +1, with one unpaired electron and 51% of the atoms' spin on three Mo, its 2 nearest Mo (at first 1.75 to 2.14 Å away) move by 0.1 to 0.5 Å outwards. At a charge of 0, its 2 nearest Mo (at first 1.75 to 2.14 Å away) move by up to 0.5 Å outwards.", "Formation energy, not settled: 0.36 eV with the Fermi level in mid-gap (−3.32 eV at the valence-band top and 2.04 eV at the conduction-band bottom), with a chemical potential, counted from the element at 0 K, of −0.71 eV for O, in equilibrium with solid Mo₉O₂₆ from the Materials Project. By these energies the crystal can't form from O₂ at 1000 K and 1 bar (−1.10 eV for O), so the growth that needs the least of that gas is taken, whether or not it is the best. Where the energy is below zero, the defect would form until it had moved the Fermi level.", "At a charge of +1 the defect can capture a hole from the valence-band top, which frees 2.63 eV. Its luminescence isn't settled, since its levels aren't, so these numbers are only for information. The atoms then move, by 12.8 amu^½ Å in mass-weighted distance, and give 0.27 eV to phonons, so the emission peaks at 2.36 eV. Of that relaxation, 0.19 eV is the correction for the cell's size, mostly for the ions' polarisation beyond it. The motion and its forces are only those within the cell. They relax too little within the cell for the phonons' energy to be told from noise, but by a classical estimate the band is 0.28 eV wide at half its height at 300 K. As it came, that energy is 109 meV, for a Huang–Rhys factor of 2.4, which is only for information. The two states' parabolas cross 5.2 eV up, which is the classical barrier to capture without light. Any error in HSE06's gap passes into these energies.", "No run was made at a negative charge, since the search stops where PBEsol shows no level of the defect's own for more electrons, so such a state isn't ruled out.", "The remaining notes are on the crystal's structure and ground state.", "The crystal's relaxation began in space group Cc with 8 atoms in the primitive cell, and ended within 0.03 Å of the higher symmetry of space group R3c.", "The crystal lies 14 meV per atom above another structure of this formula, one from the Materials Project in space group P2_1/c."]}, "run_times": {"this_property": ["Our DFT code, r²SCAN single point, 2 runs (8 atoms): 10 s (100 k-points) and 17 s (7×7×7 k-mesh) on 4 vCPUs (Intel Xeon).", "Our DFT code, HSE06 single point with band energies (8 atoms, 100 k-points, bands at 8 k-points): 83 s on 16 vCPUs (Intel Xeon).", "Our DFT code, r²SCAN single point with band energies (8 atoms, 196 k-points, bands at 4 k-points): 12 s on 4 vCPUs (Intel Xeon).", "Our DFT code, r²SCAN DFPT Γ-point phonons, permittivity and Born charges with their ground state (8 atoms, 5×5×5 k-mesh, further k-points of its own for the field's response): 17 s on 16 vCPUs (AMD EPYC).", "Our DFT code, r²SCAN DFPT Γ-point phonons with their ground state (8 atoms, 8×8×8 k-mesh): 28 s on 16 vCPUs (AMD EPYC).", "pydefect, finite-size charge corrections, 13 runs: 2 to 5 s each on 4 vCPUs (Intel Xeon), summing to 33 s.", "Its runs, timed or not, include those on the perfect crystal, and any on an element, but not those behind its hull of competing phases."]}}